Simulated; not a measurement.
{"formula": "Li2ZrF6", "space_group": "P-31m", "property": "surface energy and band edges", "of": {"face": "(0 0 0 1)", "termination": "half a plane of Li, with 3 F at 1.13 Å beneath it as cut"}, "method": {"name": "r²SCAN on a slab, with HSE06 for the band edges that are marked so", "program": "dft", "known_error": "In our tests on ten faces, ionisation energies were on average 0.4 eV off in HSE06 and 0.8 in r²SCAN, and up to 1.1 and 1.7 too low (MgO), and seven faces' affinities 0.3 and 0.4 eV off on average, and up to 0.9 and 1.2; the surface energy is untested."}, "notes": ["The cut leaves half of one plane on each side, and a face that ends in a whole plane can have very different values.", "The cut breaks 28.3 Li–F (2.01 Å) bonds per nm², for the two new faces together.", "The slab is bare and stoichiometric. A learned potential (PET-OMat) chose its cut and starting positions, from which r²SCAN relaxed it, with its middle held. A reconstruction may have been missed.", "The remaining notes are on the crystal's structure and ground state.", "The gap of a halide in r²SCAN is typically 25 to 35% too narrow, by our tests."], "caution": "Some of these results are doubtful; see the notes after them.", "structure": {"cell": {"a": 4.951, "c": 4.642}, "sites": [["Li", "2c", "1/3", "2/3", 0], ["Zr", "1b", 0, 0, 0.5], ["F", "6k", 0.3304, 0, 0.2431]], "relaxed_in": "r²SCAN", "starting_structure": "a measured one from the Crystallography Open Database", "slab": {"atoms": 45, "thickness_A": 23.2, "surface_cell": {"a": 4.95, "b": 4.95, "gamma": 120.0}}}, "values": {"surface_energy_J_per_m2": 0.56, "ionisation_energy_eV": 8.36, "electron_affinity_eV": 0.86, "ionisation_energy_hse06_eV": 9.5, "electron_affinity_hse06_eV": 0.46, "gap_at_face_eV": 7.5, "tensile_surface_stress_averaged_over_directions_N_per_m": -1.3, "outer_atoms_move_out_from_slab_middle_A": {"Li": -0.54}}, "ground_state": {"method": "r²SCAN", "program": "dft", "energy_above_hull_meV_per_atom": 0, "magnetic_order": "none"}, "notes_on_the_results": {"notes": ["The gap is wider than any in our tests, so the band edges may be off by more than in those."]}, "run_times": {"this_property": ["The learned potential PET-OMat, first guess at the structure, which DFT may not use (9 atoms): 10 s on 4 vCPUs (AMD EPYC).", "The learned potential PET-OMat, screening and relaxations of candidate slabs, 3 runs (at most 128 atoms): from 54 s (1 face) to 6.9 min (12 faces) on 16 vCPUs (AMD EPYC), summing to 9.2 min.", "r²SCAN relaxation in a fixed cell, 3 runs (cell with vacuum): from 16 s (27 atoms, 16 k-points, 4 steps) to 35 s (36 atoms, 12 k-points, 6 steps) on 4 vCPUs, summing to 67 s.", "r²SCAN single point, 5 runs: from 3 s (9 atoms, 150 k-points) to 12 s (27 atoms, 25 k-points, cell with vacuum) on 4 vCPUs (AMD EPYC 9R45), summing to 31 s.", "r²SCAN single point (36 atoms, 15 k-points, cell with vacuum): 6 s on 16 vCPUs (AMD EPYC).", "r²SCAN relaxation in a fixed cell, 3 runs (cell with vacuum): from 14 s (45 atoms, 16 k-points, 2 steps) to 28 s (54 atoms, 12 k-points, 5 steps) on 16 vCPUs (Intel Xeon), summing to 61 s.", "r²SCAN single point, 3 runs (cell with vacuum): from 11 s (45 atoms, 25 k-points) to 21 s (54 atoms, 15 k-points) on 16 vCPUs (Intel Xeon), summing to 52 s.", "r²SCAN single point, 3 runs (cell with vacuum): from 9 s (27 atoms, 9 k-points) to 27 s (36 atoms, 6 k-points) on 4 vCPUs (Intel Xeon), summing to 51 s.", "r²SCAN single point with band energies, 3 runs (cell with vacuum): from 15 s (45 atoms, 25 k-points, bands at 14 k-points) to 55 s (54 atoms, 15 k-points, bands at 29 k-points) on 16 vCPUs (Intel Xeon), summing to 2.1 min.", "r²SCAN single point with band energies, 2 runs (9 atoms, bands at 1 k-point): 4 s (4×4×4 k-mesh) and 4 s (81 k-points) on 4 vCPUs (Intel Xeon).", "HSE06 single point with band energies (9 atoms, 4×4×4 k-mesh, bands at 3 k-points): 6 s on 16 vCPUs (Intel Xeon 6975P-C).", "HSE06 single point, 3 runs (cell with vacuum): from 16 s (27 atoms, 9 k-points) to 46 s (36 atoms, 6 k-points) on 16 vCPUs (Intel Xeon), summing to 83 s.", "Together these used 4.1 vCPU-hours.", "These runs were for 3 cuts of its faces together."]}}